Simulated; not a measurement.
{"formula": "CaMgAl4", "space_group": "F-43m", "property": "relaxed structure and formation energy", "method": {"name": "r²SCAN", "program": "dft", "known_error": "On alloys and other crystals with few anions or none in our tests, it missed measured formation enthalpies by 0.05 eV per atom and volumes by 1.5% on average. Its competing phases and elements may have used any of our builds. Put on one zero, their energies agreed within 0.13 meV per atom in nine of ten, but about one magnetic run in fifty ended in another state."}, "notes": ["A learned potential took the relaxation's first steps, and DFT finished it. No distortion of lower symmetry was looked for, except any that an order of spins or orbitals brings, so the crystal may be unstable against one.", "The hull is built from a list of measured and predicted phases of these elements, in the same method. Most of those were relaxed by a learned potential and then loosely by DFT, which in a few left the potential's cell as it was.", "The states at the Fermi level are averaged over about 0.1 eV.", "The formation energy is relative to fcc Ca, hcp Mg and fcc Al.", "Our list of phases has no other structure of this formula, so none was compared."], "structure": {"cell": {"a": 7.819}, "sites": [["Ca", "4a", 0, 0, 0], ["Mg", "4c", 0.25, 0.25, 0.25], ["Al", "16e", 0.625, 0.625, 0.625]], "relaxed_in": "r²SCAN", "before_relaxation": {"source": "a calculated one from the Alexandria database", "space_group": "F-43m", "cell": {"a": 7.86}, "sites": [["Ca", "4a", 0, 0, 0], ["Mg", "4c", 0.25, 0.25, 0.25], ["Al", "16e", 0.625, 0.625, 0.625]]}}, "values": {"formation_energy_eV_per_atom": -0.163, "energy_above_hull_meV_per_atom": 25, "cohesive_energy_eV_per_atom": 3.19, "band_gap_eV": 0.0, "states_at_fermi_level_per_eV_per_atom": 0.41, "unenhanced_sommerfeld_coefficient_mJ_per_K2_per_mol_of_atoms": 0.98, "density_g_per_cm3": 2.39, "volume_Å3_per_atom": 19.92, "magnetic_order": "none", "dimensions_of_bonding": 3, "is_polar": false, "nearest_neighbours_Å": {"Al–Al": 2.76, "Ca–Al": 3.24, "Mg–Al": 3.24}, "neighbours": {"Ca": "12 Al at 3.24 Å and 4 Mg at 3.39 Å", "Mg": "12 Al at 3.24 Å and 4 Ca at 3.39 Å", "Al": "6 Al (3 at 2.76 and 3 at 2.77 Å), 3 Ca at 3.24 Å and 3 Mg at 3.24 Å [icosahedron]"}, "lowest_mixture_of_other_formulas": [{"formula": "CaAl2", "space_group": "Fd-3m", "share_of_atoms": 0.5, "formation_energy_eV_per_atom": -0.363, "structure_is_from": "the Materials Project"}, {"formula": "MgAl2", "space_group": "P6_3/mmc", "share_of_atoms": 0.5, "formation_energy_eV_per_atom": -0.012, "structure_is_from": "the Materials Project"}], "energy_above_that_mixture_meV_per_atom": 25}, "notes_on_the_results": {"notes": ["The relaxed crystal is itself among the listed phases, one from Alexandria.", "No moments survive from a start with parallel spins. The first, coarse run had moments, which died in the relaxation."]}, "run_times": {"relaxation_and_ground_state": ["The learned potential PET-MAD, first guess at the structure, which DFT may not use (6 atoms): 15 s on 4 vCPUs (AMD EPYC).", "r²SCAN single point, 4 runs (6 atoms): from 4 s (7×7×7 k-mesh, light settings) to 7 s (7×7×7 k-mesh, spin-polarised, light settings) on 4 vCPUs (AMD EPYC), summing to 23 s.", "r²SCAN relaxation, 2 runs (6 atoms, 7×7×7 k-mesh, spin-polarised, 4 steps): 12 to 13 s each on 4 vCPUs (AMD EPYC).", "r²SCAN single point with band energies (6 atoms, 7×7×7 k-mesh, bands at 72 k-points): 9 s on 4 vCPUs (AMD EPYC).", "Together these used 4.8 vCPU-minutes."]}}